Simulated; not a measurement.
{"formula": "Y3Fe7B2", "space_group": "R-3m", "property": "altermagnetism and spin splitting", "method": {"name": "r²SCAN", "program": "dft", "known_error": "Its classing of a given order agreed with a second analysis for all 137 antiferromagnets in our tests, so it is as sure as the calculated order and structure."}, "notes": ["The remaining notes are on the crystal's structure and ground state.", "r²SCAN puts the magnetic metals Cr, Fe and Co too low in energy beside many of their compounds, so one that has been made can seem unstable, most of all where that element is among its competing phases.", "r²SCAN can give a metal moments that are too large, or that the real one lacks, and can choose the wrong order."], "caution": "The crystal's structure or ground state is in some doubt; see the notes after the results.", "values": {"is_altermagnet": false, "largest_spin_moment_within_a_sphere_μB": 2.64}, "structure": {"cell": {"a": 5.199, "c": 21.851}, "sites": [["Y", "3a", 0, 0, 0], ["Y", "6c", 0, 0, 0.1429], ["Fe", "3b", 0, 0, 0.5], ["Fe", "18h", 0.1643, 0.8357, 0.4019], ["B", "6c", 0, 0, 0.3317]], "relaxed_in": "r²SCAN", "starting_structure": "a calculated one from the Alexandria database"}, "ground_state": {"method": "r²SCAN", "program": "dft", "energy_above_hull_meV_per_atom": 52, "magnetic_order": "antiferromagnetic", "kind_of_order_is_decided_in_this_method": false}, "notes_on_the_results": {"notes": ["In the calculated order, spins are parallel out to 2.64 Å, and opposed in all of the Fe2–Fe2 pairs at 3.00 Å and in all at 3.97 Å. An element's sites are numbered as they come in the structure. The real crystal's pattern can be another.", "It isn't an altermagnet, since a translation takes one spin's atoms to the other's, which makes the two spins' bands the same at every k-point. None of the orders that were searched is one.", "The remaining notes are on the crystal's structure and ground state.", "The magnetic order is undecided, since the lowest states are too close to rank with confidence."]}}